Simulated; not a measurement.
{"formula": "Ba2LaCo2TaO8", "space_group": "P2/m", "property": "band gap and magnetic moments under pressure", "method": {"name": "r²SCAN+U (U = 2.3 eV on Co), from cells of slightly less and more volume with the shape and atoms relaxed, at 0 K", "program": "dft", "known_error": "In our tests of r²SCAN on nine mostly stiff crystals without moments, the gap's dE/d ln V was on average 1.0 eV from the measured one and its dE/dP 7 meV per GPa, though a soft crystal's error per GPa can be many times that, and those tests say nothing of a magnet's slopes."}, "notes": ["The slopes leave out spin–orbit coupling, which can change them.", "The remaining notes are on the crystal's structure and ground state.", "In our tests on oxides, the gap in r²SCAN with a U missed measured ones by 0.5 eV on average, and was about as often too wide as too narrow.", "r²SCAN+U can choose the wrong magnetic order, or give one to a crystal that really has none.", "With a U, an order of the d orbitals can distort a crystal far more than it really does."], "caution": "Some of these results are doubtful; see the notes after them.", "structure": {"cell": {"a": 4.033, "b": 4.026, "c": 11.835, "beta": 90.16}, "sites": [["Ba", "2m", 0.0066, 0, 0.3051], ["La", "1a", 0, 0, 0], ["Co", "2n", 0.4935, 0.5, 0.8459], ["Ta", "1h", 0.5, 0.5, 0.5], ["O", "1f", 0, 0.5, 0.5], ["O", "1g", 0.5, 0, 0.5], ["O", "2m", 0.4975, 0, 0.1308], ["O", "2n", 0.0031, 0.5, 0.8679], ["O", "2n", 0.4951, 0.5, 0.3351]], "relaxed_in": "r²SCAN+U (U = 2.3 eV on Co)", "starting_structure": "a calculated one from the Open Quantum Materials Database"}, "values": {"gap_slope_with_pressure_meV_per_GPa": -23.7, "gap_slope_with_log_volume_eV": 3.34, "least_direct_gap_slope_with_log_volume_eV": 3.06, "log_moment_slope_with_log_volume": 0.18, "hydrostatic_bulk_modulus_GPa": 141}, "ground_state": {"method": "r²SCAN+U", "program": "dft", "energy_above_hull_meV_per_atom": 16, "band_gap_eV": 0.79, "band_gap_with_spin_orbit_eV": 0.77, "magnetic_order": "antiferromagnetic"}, "notes_on_the_results": {"notes": ["With 2% less and more volume (steps of 0.02 in ln V), and the shape and atoms relaxed, in the same magnetic order, the pressure changes by +2.93 and −2.70 GPa, which is a bulk modulus of 141 GPa. Each 1% of volume changes a by 0.26%, b by 0.25% and c by 0.49%, and the angles too.", "The r²SCAN+U gap changes by −64 meV when squeezed and by +69 meV when stretched, so dE/d ln V is 3.34 eV and dE/dP is −23.7 meV per GPa.", "The least direct gap changes by −59 meV when squeezed and by +63 meV when stretched, so its dE/d ln V is 3.06 eV and its dE/dP is −21.8 meV per GPa.", "The integral of the spin density's size, which is 0.40 μB per atom, changes by −0.38% when squeezed and by +0.34% when stretched, so d ln m/d ln V is 0.18.", "Its elastic constants didn't settle whether the structure is mechanically stable, and these results are for it with its symmetry kept.", "The remaining notes are on the crystal's structure and ground state.", "The crystal's structure is within 0.1 Å of space group P4/mmm.", "The crystal's relaxation began in space group P4/mmm with 14 atoms in the primitive cell, and didn't keep that symmetry."]}, "run_times": {"this_property": ["r²SCAN+U relaxation in a fixed cell, 7 runs (28 atoms, 100 k-points, spin-polarised): from 53 s (1 step) to 2.7 min (8 steps) on 16 vCPUs, summing to 14 min.", "r²SCAN+U single point with band energies, 3 runs (28 atoms, 100 k-points, bands at 37 k-points, spin-polarised): 42 to 62 s each on 16 vCPUs (AMD EPYC), summing to 2.7 min.", "Together these used 4.5 vCPU-hours."]}}